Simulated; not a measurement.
{"material": "amorphous Ta₇₆Zr₁₃Hf₁₁ oxide", "family": "amorphous high-κ oxides", "design": {"base": "Ta", "second": "Zr", "second_percent": 13, "third": "Hf", "third_percent": 11, "fourth": null, "fourth_percent": 0, "nitrogen": 0}, "nominal_atomic_percent": {"Hf": 3.25, "O": 70.41, "Ta": 22.49, "Zr": 3.85}, "method": "One cell of this glass, which learned potentials quenched from the melt and DFT then relaxed. One cell's values scatter about the glass's. Springs kept the hot anions from pairing. So fast a quench leaves more disorder than a real glass has, and the composition may really crystallise or unmix. VASP then calculated the cells in r²SCAN+rVV10 at one k-point, without spin. A cell counts as relaxed if no force is over 0.15 eV/Å. A learned potential proposes how the ions follow a strain or a field, and directions in which it slides are pinned. That can leave one cell's modulus a fifth too high. The moduli are Voigt's averages, an upper bound. Neighbours are counted within 1.32 times the cation's usual distance to its three nearest anions, and their means are over the cations. The mean bond length averages each kind of bond's median. The formation energy is from the elements' crystals and molecules, whose runs had their own cutoff and k-meshes, with no correction. The electrons' responses are plain r²SCAN's. The spectrum is of independent electrons on a finer mesh, with the empty bands raised by HSE06's shift. Tauc's line is fitted where α is 30,000 to 200,000 per cm, and no gap is given where it ends well below the cells' lowest transitions. The index is at 633 nm, from ε∞ in a finite field, with that spectrum's dispersion.", "check_against_measurements": {"summary": "Against measurements on dense films and bulk glasses of oxides and oxynitrides, this method's mean error, and its root-mean-square error in a change, were: density 1% low and 5% (45 cases); Young's modulus 18% low and 21% (29 cases); index 1% high and 3% (34 cases); dielectric constant κ 3% low and 37% (76 cases); Tauc gap 13% low and 23% (31 cases, and 1 with no value). Over amorphous materials of all sorts, they were 1% high and 2% for 50 bond lengths, and 1% high and 13% for 53 coordination numbers. No formation energy or thermal conductivity was compared.", "properties": {"density": {"bar": "met", "least_change_taken_as_resolved": "12%"}, "Young's modulus": {"bar": "missed, with an error in a change of 21% (23% among films), against a bar of 11% and 64% for predicting no change", "least_change_taken_as_resolved": "26%"}, "refractive index": {"bar": "missed, with an error in a change of 4.1% among films, against a bar of 3.5% and 19% for predicting no change", "least_change_taken_as_resolved": "7%"}, "dielectric constant κ": {"bar": "missed, with an error in a change of 37% (45% among films), against a bar of 15% and 90% for predicting no change", "least_change_taken_as_resolved": "57%"}, "Tauc gap": {"bar": "missed, with an error in a change of 23%, against a bar of 9% and 39% for predicting no change", "least_change_taken_as_resolved": "26%"}, "mean bond length": {"bar": "missed, with an error in a change of 2.7% among films, against a bar of 2% and 22% for predicting no change", "least_change_taken_as_resolved": "4%"}, "mean coordination number": {"bar": "missed, with an error in a change of 13% (15% among films), against a bar of 10% and 69% for predicting no change", "least_change_taken_as_resolved": "17%"}}}, "atoms_in_the_cell": {"Hf": 3, "O": 69, "Ta": 22, "Zr": 4}, "density_g_per_cm3": 7.209, "youngs_modulus_gpa": 105.754, "mean_coordination": 5.655, "mean_bond_length_angstrom": 1.992, "formation_energy_ev_per_atom": -3.16, "static_dielectric_constant": 17.728, "refractive_index": 2.084, "tauc_gap_ev": 4.849, "bulk_modulus_gpa": 75.468, "shear_modulus_gpa": 41.752, "electronic_dielectric_constant": 4.175, "hse06_gap_between_levels_at_gamma_ev": 4.869, "failures": [], "structure_from_the_learned_potential": {"cubic_cell_side_angstrom": 11.137, "positions_angstrom": {"Hf": [[9.39, 10.322, 2.597], [9.324, 1.391, 5.039], [4.232, 1.569, 6.358]], "O": [[3.732, 6.428, 6.251], [3.232, 3.173, 5.851], [10.201, 5.624, 4.73], [10.57, 0.318, 3.767], [9.155, 1.943, 7.208], [5.31, 11.092, 4.962], [10.603, 5.489, 8.737], [6.119, 10.301, 2.067], [5.982, 8.626, 10.736], [1.509, 5.155, 3.978], [3.808, 9.079, 2.711], [7.516, 0.804, 10.07], [2.248, 8.27, 8.213], [5.874, 7.91, 4.571], [2.456, 1.694, 0.188], [10.406, 10.818, 9.594], [7.826, 9.258, 9.008], [6.715, 4.216, 0.489], [1.756, 5.785, 10.163], [0.416, 3.95, 6.731], [4.475, 6.998, 9.256], [7.439, 6.459, 9.782], [10.066, 10.778, 6.047], [7.749, 3.974, 2.891], [9.137, 7.061, 6.797], [1.62, 10.285, 3.759], [0.359, 1.748, 5.654], [8.044, 6.303, 1.714], [10.093, 3.101, 4.151], [3.658, 1.132, 8.18], [7.627, 6.055, 4.551], [5.44, 5.332, 3.559], [8.235, 8.738, 3.062], [0.411, 3.047, 9.472], [2.017, 7.751, 4.368], [7.781, 2.754, 5.211], [10.116, 6.253, 0.02], [0.808, 6.681, 6.348], [4.506, 10.73, 11.09], [2.705, 0.502, 5.506], [4.95, 2.177, 10.217], [9.16, 8.7, 0.045], [6.426, 1.891, 1.489], [7.929, 0.499, 3.733], [8.83, 11.115, 0.932], [3.761, 9.161, 5.645], [5.381, 9.459, 8.047], [2.156, 10.56, 9.747], [1.017, 4.09, 0.911], [0.242, 6.955, 2.138], [10.983, 9.489, 1.751], [7.845, 9.481, 5.978], [1.194, 9.478, 6.449], [10.414, 8.856, 8.001], [3.3, 8.174, 0.288], [1.836, 2.423, 3.186], [4.046, 3.775, 1.614], [0.891, 0.427, 7.693], [9.378, 3.989, 10.848], [7.34, 3.348, 9.113], [6.156, 1.701, 7.042], [4.093, 0.627, 2.854], [8.843, 4.48, 6.579], [6.318, 7.326, 7.087], [6.149, 4.411, 6.659], [5.727, 7.549, 1.856], [5.525, 2.556, 3.799], [10.443, 8.35, 4.661], [0.83, 8.414, 10.262]], "Ta": [[7.077, 7.323, 3.12], [8.191, 5.505, 0.039], [0.462, 6.767, 3.954], [10.386, 5.646, 6.922], [3.48, 0.695, 10.043], [3.49, 10.379, 3.975], [7.365, 3.086, 7.224], [9.561, 8.837, 6.269], [2.37, 2.987, 1.534], [0.041, 4.634, 10.422], [8.74, 10.399, 10.268], [0.812, 11.012, 5.31], [4.868, 9.085, 1.065], [8.693, 4.339, 4.489], [5.854, 3.867, 2.516], [0.812, 9.828, 8.517], [10.831, 8.056, 0.567], [2.473, 7.785, 6.207], [6.671, 2.377, 10.66], [6.101, 0.751, 3.046], [6.31, 8.026, 8.982], [2.76, 7.329, 9.863]], "Zr": [[5.645, 6.041, 5.653], [5.865, 9.294, 6.136], [1.487, 3.453, 4.96], [11.059, 2.184, 7.735]]}}, "structure_relaxed_by_dft": {"cubic_cell_side_angstrom": 11.13, "positions_angstrom": {"Hf": [[9.371, 10.311, 2.602], [9.316, 1.389, 5.049], [4.23, 1.569, 6.342]], "O": [[3.721, 6.409, 6.244], [3.217, 3.164, 5.83], [10.188, 5.622, 4.737], [10.557, 0.309, 3.78], [9.141, 1.945, 7.205], [5.31, 11.099, 4.953], [10.584, 5.46, 8.733], [6.116, 10.297, 2.074], [6.001, 8.635, 10.736], [1.508, 5.148, 3.953], [3.823, 9.053, 2.729], [7.533, 0.818, 10.046], [2.257, 8.267, 8.2], [5.876, 7.907, 4.568], [2.458, 1.68, 0.189], [10.42, 10.826, 9.587], [7.838, 9.253, 8.995], [6.698, 4.227, 0.499], [1.754, 5.771, 10.162], [0.398, 3.944, 6.725], [4.479, 7.012, 9.261], [7.439, 6.46, 9.769], [10.059, 10.782, 6.063], [7.748, 3.964, 2.886], [9.118, 7.066, 6.792], [1.622, 10.282, 3.741], [0.348, 1.743, 5.662], [8.064, 6.29, 1.724], [10.097, 3.096, 4.163], [3.641, 1.163, 8.164], [7.62, 6.039, 4.558], [5.451, 5.352, 3.538], [8.224, 8.716, 3.048], [0.432, 3.047, 9.469], [2.019, 7.754, 4.356], [7.765, 2.75, 5.204], [10.115, 6.252, 0.007], [0.807, 6.68, 6.336], [4.509, 10.716, 11.085], [2.704, 0.49, 5.504], [4.959, 2.169, 10.214], [9.157, 8.689, 0.033], [6.442, 1.894, 1.488], [7.934, 0.493, 3.732], [8.823, 11.101, 0.931], [3.76, 9.16, 5.651], [5.387, 9.472, 8.056], [2.177, 10.544, 9.724], [1.014, 4.072, 0.926], [0.209, 6.949, 2.142], [10.977, 9.494, 1.75], [7.833, 9.497, 5.969], [1.177, 9.459, 6.435], [10.408, 8.85, 8.003], [3.298, 8.174, 0.291], [1.823, 2.382, 3.203], [4.037, 3.77, 1.619], [0.903, 0.422, 7.67], [9.371, 3.974, 10.872], [7.342, 3.381, 9.114], [6.15, 1.694, 7.043], [4.088, 0.634, 2.841], [8.824, 4.476, 6.579], [6.291, 7.33, 7.082], [6.137, 4.406, 6.651], [5.719, 7.534, 1.84], [5.522, 2.564, 3.786], [10.428, 8.347, 4.65], [0.847, 8.405, 10.249]], "Ta": [[7.059, 7.301, 3.114], [8.199, 5.506, 0.041], [0.464, 6.763, 3.96], [10.374, 5.644, 6.917], [3.49, 0.702, 10.03], [3.488, 10.374, 3.968], [7.359, 3.085, 7.229], [9.549, 8.841, 6.266], [2.369, 2.962, 1.552], [0.05, 4.625, 10.433], [8.745, 10.402, 10.252], [0.809, 11.006, 5.298], [4.863, 9.087, 1.067], [8.68, 4.332, 4.491], [5.853, 3.876, 2.486], [0.816, 9.823, 8.507], [10.829, 8.058, 0.57], [2.475, 7.784, 6.204], [6.683, 2.386, 10.657], [6.104, 0.762, 3.048], [6.31, 8.012, 8.988], [2.749, 7.327, 9.862]], "Zr": [[5.632, 6.034, 5.647], [5.856, 9.299, 6.143], [1.464, 3.447, 4.945], [11.053, 2.178, 7.744]]}}, "run_times": ["melt and quench on the learned potential PET-MAD-S 1.6 (with VASP's single points, to correct its pressure), 6 runs (98 atoms): 4,990 to 9,103 s each on 4 vCPUs (AMD EPYC, Intel Xeon).", "r²SCAN+rVV10 relaxation in VASP, 6 runs (98 atoms): 226 to 2,186 s each on 16 vCPUs (AMD EPYC).", "r²SCAN response to a field in VASP, 4 runs (98 atoms): 1,248 to 2,704 s each on 16 vCPUs (AMD EPYC, Intel Xeon).", "r²SCAN+rVV10 force constants in VASP, 4 runs (98 atoms): 783 to 873 s each on 16 vCPUs (AMD EPYC).", "r²SCAN+rVV10 elastic constants in VASP, 6 runs (98 atoms): 539 to 1,638 s each on 16 vCPUs (AMD EPYC, Intel Xeon).", "HSE06 levels in VASP, 4 runs (98 atoms): 313 to 494 s each on 16 vCPUs (AMD EPYC, Intel Xeon).", "r²SCAN optical spectrum in VASP, 4 runs (98 atoms): 645 to 901 s each on 16 vCPUs (AMD EPYC, Intel Xeon)."]}